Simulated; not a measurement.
{"formula": "SrNbTeO6", "space_group": "P-31c", "property": "Bader charges", "method": {"name": "r²SCAN, with Bader's analysis of the density", "program": "our DFT code", "known_error": "In our tests on over 100 crystals, our DFT code's and VASP's mean charges of an element differed by 0.01 e in the median, and by about 0.3 e at most, in perchlorates, where our DFT code's match a calculation with all the electrons."}, "notes": ["A Bader charge is not an oxidation state: in a salt it's usually smaller, and in an alloy it also counts how the atoms share the space.", "Our own script averages the atoms' charges, and gives any maximum of the density on a bond between two like atoms of a non-metal or metalloid to those atoms.", "Electrons between the atoms, as in an electride, count as an atom's unless the density has a maximum there.", "The values leave out spin–orbit coupling."], "caution": "The crystal's structure or ground state is in some doubt; see the notes after the results.", "values": {"mean_charges_e": {"Sr": 1.72, "Nb": 2.76, "Te": 2.97, "O": -1.24}, "mean_basin_volumes_Å3": {"Sr": 18.1, "Nb": 9.5, "Te": 10.6, "O": 15.9}}, "structure": {"cell": {"a": 5.398, "c": 10.571}, "sites": [["Sr", "2b", 0, 0, 0], ["Nb", "2c", "1/3", "2/3", 0.25], ["Te", "2d", "2/3", "1/3", 0.25], ["O", "12i", 0.001, 0.3852, 0.1448]], "relaxed_in": "r²SCAN", "starting_structure": "a calculated one from the Alexandria database"}, "ground_state": {"method": "r²SCAN", "program": "our DFT code", "energy_above_hull_meV_per_atom": 132, "magnetic_order": "none"}, "notes_on_the_results": {"notes": ["The remaining notes are on the crystal's structure and ground state.", "By the formula's charges, its Te has a partly filled s shell, so in the real crystal those ions may split into two valences and open a gap. In our tests BaBiO₃, SrBiO₃ and BiO₂ were metals with one Bi site, but had gaps in lower forms with two."]}, "run_times": {"this_property": ["Our DFT code, r²SCAN single point with Bader charges (18 atoms, 405 k-points): 11 s on 16 vCPUs (AMD EPYC)."]}}